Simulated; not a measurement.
{"formula": "VCuZn6", "space_group": "Amm2", "property": "magnetic ground state among collinear orders", "method": {"name": "r²SCAN", "program": "dft", "known_error": "On metals of V to Ni other than oxides and halides in our tests, it told rightly whether a magnet has a net moment or is an antiferromagnet in 82 of 96, made strong magnets' net moments 14% too large on average, and gave moments to 13 of 22 that have no magnetic order. Its competing phases and elements may have used any of our builds. Put on one zero, their energies agreed within 0.13 meV per atom in nine of ten, but about one magnetic run in fifty ended in another state."}, "notes": ["The moments are spins alone, and a site's is that within a sphere whose radius is about 0.4 of its atom's shortest bond.", "Plain r²SCAN's moments in the antiferromagnetic metals that we tested were about right where the measured ones are large, but 1 to 2 μB too high where those are about 2 μB or less. Plain r²SCAN also gives moments, small or large, to many metals that have no magnetic order."], "caution": "Some of these results are doubtful; see the notes after them.", "structure": {"cell": {"a": 4.178, "b": 5.868, "c": 9}, "sites": [["V", "2a", 0, 0, 0], ["Cu", "2b", 0.5, 0, 0.2713], ["Zn", "2a", 0, 0, 0.4617], ["Zn", "2b", 0.5, 0, 0.812], ["Zn", "4d", 0, 0.231, 0.7335], ["Zn", "4e", 0.5, 0.228, 0.5431]], "relaxed_in": "r²SCAN", "starting_structure": "a calculated one from the Alexandria database"}, "values": {"magnetic_order": "antiferromagnetic", "kind_of_order_is_decided_in_this_method": true, "net_moment_μB_per_formula_unit": 0.0, "site_moments_μB": {"V": [1.99, -1.99]}, "list_of_orders": [{"order": "the ground state's order (spins opposed in all of the V–V pairs at 4.15 Å and all at 5.37 Å)", "energy_meV_per_magnetic_atom": -96}, {"order": "spins opposed in all of the V–V pairs at 4.15 Å and half at 5.37 Å", "energy_meV_per_magnetic_atom": -72}, {"order": "spins opposed in none of the V–V pairs at 4.15 Å and all at 5.37 Å", "energy_meV_per_magnetic_atom": -42}, {"order": "spins opposed in none of the V–V pairs at 4.15 Å and half at 5.37 Å", "energy_meV_per_magnetic_atom": -21}, {"order": "parallel spins", "energy_meV_per_magnetic_atom": 0}]}, "ground_state": {"method": "r²SCAN", "program": "dft", "energy_above_hull_meV_per_atom": 68}, "notes_on_the_results": {"notes": ["By their coarse meshes of k-points, the list's energies can be several meV off.", "Spins are opposed in all of the V–V pairs at 4.18 Å and in all at 5.37 Å. The spins form alternating (102) layers, 3.1 Å apart.", "This is the lowest state found from seven collinear starts. The list's distances and energies, per V, are from rougher runs with fewer k-points, on the structure to which parallel spins first relaxed. With the two compared states relaxed and with the full k-points, this state lies 37 meV per V below parallel spins. The list leaves out further states, from +46 up.", "The list's differences are far larger than the final runs', so its states probably have other fillings of the orbitals, and those differences aren't couplings of the spins."]}}